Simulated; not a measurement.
{"formula": "Cs3LaPm2Te6", "space_group": "C2/m", "property": "relaxed structure and formation energy", "method": {"name": "r²SCAN+rVV10", "program": "our DFT code"}, "notes": ["A learned potential took the relaxation's first steps, and DFT finished it. No distortion of lower symmetry was looked for, except any that an order of spins or orbitals brings, so the crystal may be unstable against one.", "The values with spin–orbit coupling rest on a further run, with no atom moved. All the others leave it out. In our tests on six compounds, our DFT code and VASP differed by 0.01 eV per atom on average in the coupling's effect on the formation energy.", "The hull is built from a list of measured and predicted phases of these elements, in the same method. Most of those were relaxed by a learned potential and then loosely by DFT, which in a few left the potential's cell as it was.", "The density takes Pm's mass number as 145.", "A label such as Cs1 counts that element's sites, in the structure's order.", "The formation energy is relative to bcc Cs, double hcp La, double hcp Pm and trigonal Te.", "Our list of phases has no other structure of this formula, so none was compared.", "Pm is calculated as trivalent, with its 4f electrons held in the core, so their moment and levels are left out. Its PAW file is pslibrary's, regenerated with an added f projector that was set by agreement with VASP.", "Holding 4f in the core leaves false steps in formation energy from one lanthanide to the next. The energy above the hull mostly cancels these steps. A frozen 4f shell overstates the lanthanides' contraction. In our r²SCAN tests against measured cells, insulators' volumes were typically 2% too large with Pr or Nd and 1 to 2% too small with Dy to Tm, against 0.5% too large with Y, La or Lu.", "Promethium has no stable isotope, so this crystal is radioactive.", "The gap in r²SCAN+rVV10 is typically 20 to 30% too narrow, by our tests.", "With spin–orbit coupling a gap in r²SCAN+rVV10 is usually too narrow, so it needn't be nearer the real one than the gap without.", "Its values with spin–orbit coupling are our DFT code's without it, plus the changes that VASP finds in r²SCAN, since our DFT code can't add it with our PAW files that hold 4f electrons in the core."], "structure": {"cell": {"a": 8.035, "b": 13.918, "c": 9.266, "beta": 106.8}, "sites": [["Cs", "2a", 0, 0, 0], ["Cs", "4g", 0, 0.3351, 0], ["La", "2d", 0, 0.5, 0.5], ["Pm", "4h", 0, 0.1669, 0.5], ["Te", "4i", 0.2264, 0, 0.6963], ["Te", "8j", 0.2353, 0.3305, 0.6971]], "relaxed_in": "r²SCAN+rVV10", "before_relaxation": {"source": "a calculated one from the Alexandria database", "space_group": "C2/m", "cell": {"a": 8.124, "b": 14.072, "c": 9.341, "beta": 106.85}, "sites": [["Cs", "2a", 0, 0, 0], ["Cs", "4g", 0, 0.3344, 0], ["La", "2d", 0, 0.5, 0.5], ["Pm", "4h", 0, 0.1668, 0.5], ["Te", "4i", 0.2262, 0, 0.6942], ["Te", "8j", 0.2342, 0.3307, 0.6946]]}}, "values": {"formation_energy_eV_per_atom": -1.708, "energy_above_hull_meV_per_atom": 1, "band_gap_eV": 1.64, "gap_is_direct": false, "least_direct_gap_eV": 2.07, "density_g_per_cm3": 5.33, "volume_Å3_per_atom": 41.34, "magnetic_order_without_4f_moments": "none", "formation_energy_with_spin_orbit_eV_per_atom": -1.696, "band_gap_with_spin_orbit_eV": 1.36, "least_direct_gap_with_spin_orbit_eV": 1.95, "dimensions_of_bonding": 3, "is_polar": false, "nearest_neighbours_Å": {"Pm–Te": 3.18, "La–Te": 3.23, "Cs–Te": 3.77}, "neighbours": {"Cs1": "6 Te (2 at 3.77 and 4 at 3.81 Å) [CsTe₆ octahedron, angles 75 to 105°]", "Cs2": "6 Te (2 at 3.78, 2 at 3.80 and 2 at 3.81 Å) [CsTe₆ octahedron, angles 75 to 106°]", "La": "6 Te (2 at 3.23 and 4 at 3.24 Å) [LaTe₆ octahedron, angles 86 to 94°]", "Pm": "6 Te at 3.18 Å [PmTe₆ octahedron, angles 86 to 93°]", "Te1": "2 Pm at 3.18 Å, 1 La at 3.23 Å and 3 Cs (1 at 3.77 and 2 at 3.80 Å)", "Te2": "2 Pm at 3.18 Å, 1 La at 3.24 Å and 3 Cs (1 at 3.78 and 2 at 3.81 Å)"}, "lowest_mixture_of_other_formulas": [{"formula": "CsPmTe2", "space_group": "R-3m", "share_of_atoms": 0.667, "formation_energy_eV_per_atom": -1.684, "structure_is_by_analogy": true}, {"formula": "CsLaTe2", "space_group": "R-3m", "share_of_atoms": 0.333, "formation_energy_eV_per_atom": -1.759, "structure_is_by_analogy": true}], "energy_above_that_mixture_meV_per_atom": 1}, "notes_on_the_results": {"notes": ["Through its 6 Te, La shares edges with 6 Pm. Through its 6 Te, Pm shares edges with 3 La and 3 Pm. That count leaves out Cs.", "No moments survive from a start with parallel spins.", "The band gap is indirect, from Γ to the zone-boundary point k = (0, 1, 0). The least direct gap lies at a point near k = (0.5, 0.33, −0.45). Here k is in the reciprocal axes of the conventional cell.", "In VASP's r²SCAN, the gap with spin–orbit coupling is 1.41 eV, against 1.68 eV without it. Its band edges weren't searched for again with spin–orbit coupling, so its gap with that may be too wide."], "on_the_method": {"known_error": "On compounds with a large volume per atom in our tests, it missed measured formation enthalpies by 0.06 eV per atom and volumes by 1.7% on average. Its competing phases and elements may have used any of our builds. Put on one zero, their energies agreed within 0.13 meV per atom in nine of ten, but about one magnetic run in fifty ended in another state."}}, "run_times": {"relaxation_and_ground_state": ["The learned potential PET-OMat, first guess at the structure, which DFT may not use (12 atoms): 10 s on 4 vCPUs (Intel Xeon).", "Our DFT code, r²SCAN+rVV10 single point (12 atoms, 3×3×3 k-mesh, spin-polarised): 36 s on 4 vCPUs (Intel Xeon).", "Our DFT code, r²SCAN+rVV10 relaxation, 2 runs (12 atoms): 13 s (3×3×3 k-mesh, 6 steps) and 22 s (100 k-points, 2 steps) on 16 vCPUs (Intel Xeon).", "Our DFT code, r²SCAN+rVV10 single point with band energies, 3 runs (12 atoms, 3×3×3 k-mesh): from 14 s (bands at 44 k-points) to 20 s (bands at 72 k-points) on 16 vCPUs (Intel Xeon), summing to 50 s."]}}